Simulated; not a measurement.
{"formula": "HgZnS2", "space_group": "Pmn2_1", "property": "point defect", "of": {"defect": "S on Zn's site"}, "method": {"name": "r²SCAN supercell at one k-point, searched from several starting structures in PBEsol, corrected for its size, and set against HSE06's band edges", "program": "VASP 6.6.1, with our DFT code for the band edges and the permittivity, and pydefect 0.10.1 for the correction"}, "notes": ["Charges from +4 to −2 were calculated, in a supercell of 48 atoms whose images lie 9.6 Å apart. There, at one mean-value k-point, away from Γ, VASP relaxed 27 defect structures with PBEsol, and then, with r²SCAN, the best at each charge that the defect held. A relaxation stops, often at its first step in the second functional, once it is predicted to gain under 4 meV more in the first or 8 meV in the second, and that gain is counted. One that runs out of steps may have up to 50 meV left. The size correction (after Kumagai and Oba) uses a static permittivity of 12.1 to 14.9 by axis."], "caution": "Some of these results are doubtful; see the notes after them.", "values": {"host_band_gap_eV": 1.49, "stable_charges": [2, 1, 0, -2], "transition_levels": [{"charges": "+2/+1", "above_valence_band_eV": 0.02, "below_conduction_band_eV": 1.47}, {"charges": "+1/0", "above_valence_band_eV": 0.47, "below_conduction_band_eV": 1.02}, {"charges": "0/-2", "above_valence_band_eV": 1.17, "below_conduction_band_eV": 0.32}], "formation_energy_with_fermi_level_at_valence_band_top_eV": {"+2": 1.12, "+1": 1.14, "0": 1.62, "-1": 2.9, "-2": 3.96}, "formation_energy_with_fermi_level_in_mid_gap_eV": 1.62, "growth_for_these_energies": {"favours_the_defect": "most", "chemical_potentials_from_elements_at_0_K_eV": {"S": 0.0, "Zn": -1.96}, "in_equilibrium_with": ["the phases into which the crystal would decompose, in its place", "elemental S", "solid ZnS from the Materials Project"]}, "opposite_growth": {"chemical_potentials_from_elements_at_0_K_eV": {"S": -0.48, "Zn": -1.48}, "in_equilibrium_with": ["the phases into which the crystal would decompose, in its place", "elemental Hg", "solid HgS from the Materials Project", "solid ZnS from the Materials Project"], "adds_to_formation_energy_eV": 0.96}, "unpaired_electrons": {"+2": 0, "+1": 1, "0": 0, "-2": 0}, "capture_of_a_carrier": {"charge_before": 1, "captures": "electron", "zero_phonon_line_eV": 1.02, "relaxation_energy_eV": 0.48, "mean_phonon_energy_meV": 22, "huang_rhys_factor": 21.3, "classical_barrier_to_nonradiative_capture_eV": 0.15, "emission_peak_if_radiative_eV": 0.54, "emission_width_at_300_K_eV": 0.38}}, "structure": {"cell": {"a": 3.957, "b": 7.012, "c": 6.495}, "sites": [["Hg", "2a", 0, 0.1002, 0], ["Zn", "2a", 0, 0.4212, 0.4962], ["S", "2a", 0, 0.1066, 0.6062], ["S", "2a", 0, 0.4409, 0.1331]], "relaxed_in": "r²SCAN", "starting_structure": "a calculated one from the Alexandria database"}, "ground_state": {"method": "r²SCAN", "program": "our DFT code", "energy_above_hull_meV_per_atom": 39, "magnetic_order": "none"}, "notes_on_the_results": {"notes": ["Aligned by the mean electrostatic potential, HSE06's valence-band top lies 0.37 eV below r²SCAN's, and its conduction-band bottom 0.24 eV above r²SCAN's, whose gap is 0.89 eV with the supercell's settings. These values leave out spin–orbit coupling, which hardly changes the ground state's gap. Unless it is said below, a deep level stays put while those edges move, so its depth changes by that edge's shift.", "The level (0/−2) takes more than one electron at once (negative U), and there the charge −1 lies 0.11 eV higher.", "At a charge of +2, it has 2 S at 1.92 to 2.35 Å, where Zn had 4 S at 2.32 to 2.37 Å (of which 2 S are now 2.56 to 2.70 Å away). At a charge of +1, with one unpaired electron and 53% of the atoms' spin on two S, it has 2 S at 1.98 to 2.14 Å, where Zn had 4 S at 2.32 to 2.37 Å (of which 2 S are now 2.93 Å away), and lies 0.6 Å off the site. At a charge of 0, it has 2 S at 2.06 to 2.25 Å, where Zn had 4 S at 2.32 to 2.37 Å (of which 2 S are now 2.72 to 3.32 Å away), and lies 0.9 Å off the site. At a charge of −2, it has 1 S at 2.05 Å and 1 Zn at 2.24 Å, where Zn had 4 S at 2.32 to 2.37 Å (of which 3 S are now 3.11 to 3.91 Å away), and lies 2.0 Å off the site, and one S atom has moved 1.2 Å away from the defect's site.", "These energies put the crystal 39 meV per atom above its competing phases of other formulas, so it is taken as level with them, which narrows the chemical potentials' range or fixes them.", "At a charge of +1 the defect can capture an electron from the conduction-band bottom, which frees 1.02 eV. The atoms then move, by 8.2 amu^½ Å in mass-weighted distance, and give 0.48 eV to phonons, so the emission peaks at 0.54 eV. Of that relaxation, 0.13 eV is the correction for the cell's size, mostly for the ions' polarisation beyond it. The motion and its forces are only those within the cell. By the forces that set off that motion, the phonons' mean energy is 22 meV, and so the Huang–Rhys factor is 21. That makes the band 0.24 eV wide at half its height in the cold, and 0.38 eV at 300 K. The two states' parabolas cross 0.15 eV up, which is the classical barrier to capture without light. Any error in HSE06's gap passes into these energies. Stiff modes rule the phonons' mean energy, so the Huang–Rhys factor is a lower bound. In our tests in GaN, this method's emission peaks were 0.15 to 0.9 eV too low.", "That near the valence-band top, and at so high a charge, (+2/+1) may not lie in the gap at all, given the error of the correction for the cell's size.", "The level (+2/+1) lies inside r²SCAN's own valence band, and would leave the gap if it moved with that edge to HSE06's. At a charge of −2 it has moved so far that it is really an interstitial beside a vacancy. Only the nearest neighbours are listed, so longer bonds may be left out.", "The remaining notes are on the crystal's structure and ground state.", "Another structure of this formula, one built by analogy in space group P-4m2, lies 5 meV per atom below the crystal.", "Without spin–orbit coupling, a narrow gap in r²SCAN of a compound of Sb, Te, Hg or Tl can be too wide as well as too narrow."], "on_the_method": {"known_error": "This sort of defect wasn't checked systematically, but donors' levels deeper than 0.1 eV were 0.4 eV from measured ones on average, and anion vacancies' 0.6 eV; formation energies were 0.5 eV off for Schottky and Frenkel pairs, nearly all in halides, and a like calculation of neutral oxygen vacancies was 0.8 eV off."}}, "run_times": {"this_property": ["Our DFT code, r²SCAN single point (8 atoms, 54 k-points): 9 s on 4 vCPUs (Intel Xeon).", "Our DFT code, HSE06 single point (8 atoms, 108 k-points): 96 s on 16 vCPUs (Intel Xeon).", "Our DFT code, r²SCAN single point with band energies (8 atoms, 108 k-points, bands at 4 k-points): 12 s on 4 vCPUs (Intel Xeon).", "Our DFT code, r²SCAN DFPT Γ-point phonons, permittivity and Born charges with their ground state (8 atoms, 128 k-points, further k-points of its own for the field's response): 47 s on 16 vCPUs (Intel Xeon).", "pydefect, finite-size charge corrections, 26 runs: 2 to 3 s each on 4 vCPUs (Intel Xeon), summing to 54 s.", "Its runs, timed or not, include those on the perfect crystal, and any on an element, but not those behind its hull of competing phases."]}}